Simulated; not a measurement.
{"formula": "K3AuSn4", "space_group": "Pmmn", "property": "surface energy and band edges", "of": {"face": "(1 1 0)", "termination": "half a plane of K, with K at 1.50 Å and Sn at 1.69 Å beneath it as cut"}, "method": {"name": "r²SCAN on a slab, with HSE06 for the band edges that are marked so", "program": "dft", "known_error": "In our tests on ten faces, ionisation energies were on average 0.4 eV off in HSE06 and 0.8 in r²SCAN, and up to 1.1 and 1.7 too low (MgO), and seven faces' affinities 0.3 and 0.4 eV off on average, and up to 0.9 and 1.2; the surface energy is untested."}, "notes": ["The band edges are the crystal's own, and leave out the face's states in the gap.", "The cut leaves half of one plane on each side, and a face that ends in a whole plane can have very different values.", "The slab is bare and stoichiometric. A learned potential (PET-OMat) chose its cut and starting positions, from which r²SCAN relaxed it, with its middle held. A reconstruction may have been missed.", "The values leave out spin–orbit coupling.", "The remaining notes are on the crystal's structure and ground state.", "In an intermetallic compound, boride, carbide or silicide of a transition metal, the gap in r²SCAN can be too wide as well as too narrow."], "caution": "Some of these results are doubtful; see the notes after them.", "values": {"surface_energy_J_per_m2": 0.21, "ionisation_energy_eV": 2.78, "electron_affinity_eV": 2.15, "ionisation_energy_hse06_eV": 2.92, "electron_affinity_hse06_eV": 2.13, "gap_at_face_eV": 0.48, "filled_surface_states_above_valence_top_eV": 0.14, "tensile_surface_stress_averaged_over_directions_N_per_m": 0.1, "outer_atoms_move_out_from_slab_middle_A": {"K": -0.5}}, "structure": {"origin_choice": 2, "cell": {"a": 6.995, "b": 12.625, "c": 6.582}, "sites": [["K", "2a", 0.25, 0.25, 0.0616], ["K", "4e", 0.25, 0.005, 0.6698], ["Au", "2b", 0.25, 0.75, 0.8142], ["Sn", "4e", 0.25, 0.6268, 0.1665], ["Sn", "4f", 0.5257, 0.25, 0.5391]], "relaxed_in": "r²SCAN", "starting_structure": "a calculated one from the Materials Project", "slab": {"atoms": 48, "thickness_A": 18.4, "surface_cell": {"a": 6.58, "b": 14.43, "gamma": 90.0}}}, "ground_state": {"method": "r²SCAN", "program": "dft", "energy_above_hull_meV_per_atom": 0, "magnetic_order": "none"}, "notes_on_the_results": {"notes": ["The cut breaks 16.8 K–Sn (3.69 to 4.11 Å) bonds per nm², besides 4.2 K–K (4.03 to 4.15 Å) and 2.1 K–Au (3.59 Å) contacts, for the two new faces together.", "Another cut of this face, which the learned potential puts about as low or lower, wasn't calculated to the end or failed a check."]}, "run_times": {"this_property": ["The learned potential PET-OMat, first guess at the structure, which DFT may not use (16 atoms): 11 s on 4 vCPUs (AMD EPYC).", "The learned potential PET-OMat, screening and relaxations of candidate slabs, 3 runs (at most 128 atoms): from 29 s (1 face) to 6.6 min (13 faces) on 16 vCPUs, summing to 8.0 min.", "r²SCAN single point, 13 runs: from 10 s (16 atoms, 25 k-points, cell with vacuum) to 2.3 min (48 atoms, 36 k-points, cell with vacuum) on 16 vCPUs, summing to 7.8 min.", "r²SCAN single point, 5 runs (16 atoms): from 18 s (9 k-points, cell with vacuum) to 39 s (60 k-points) on 4 vCPUs, summing to 2.1 min.", "r²SCAN relaxation in a fixed cell, 8 runs (cell with vacuum): from 25 s (16 atoms, 16 k-points, 7 steps) to 2.1 min (48 atoms, 8 k-points, 6 steps) on 16 vCPUs (AMD EPYC), summing to 6.9 min.", "r²SCAN single point with band energies, 4 runs (cell with vacuum): from 32 s (32 atoms, 25 k-points, bands at 16 k-points) to 93 s (48 atoms, 10 k-points, bands at 17 k-points) on 16 vCPUs (AMD EPYC), summing to 3.9 min.", "r²SCAN single point with band energies, 2 runs (16 atoms, bands at 1 k-point): 25 s (32 k-points) and 29 s (54 k-points) on 4 vCPUs (AMD EPYC).", "HSE06 single point (16 atoms, 32 k-points): 39 s on 32 vCPUs (AMD EPYC).", "HSE06 single point, 4 runs (cell with vacuum): from 28 s (16 atoms, 9 k-points) to 2.2 min (32 atoms, 6 k-points) on 16 vCPUs (AMD EPYC), summing to 4.8 min.", "Together these used 8.9 vCPU-hours.", "These runs were for 5 cuts of its faces together."]}}